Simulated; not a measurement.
{"formula": "Sb2Se3", "space_group": "Pnma", "property": "Mössbauer parameters", "of": {"nucleus": "121Sb"}, "method": {"name": "r²SCAN+rVV10", "program": "dft", "known_error": "In our tests its isomer shifts missed 16 measured ones by 0.5 mm/s on average, and its quadrupole couplings missed 83 measured ones of various elements, three of them Sb's, by 10% in the median."}, "notes": ["The parameters are for atoms at rest. Velocities are for the γ ray of 37.13 keV. The coupling is eQVzz, for the ground level's tabulated quadrupole moment Q of −543 mb (Stone, IAEA, INDC(NDS)-0833, 2021). A site's number counts its element's sites in the structure's order.", "The isomer shift is against InSb, from the density at the nucleus by a straight line that is fitted to the measured shifts of 16 sites. In our tests that line put InSb itself at +0.47 mm/s, and not at zero. How well it ranks similar crystals hasn't been tested.", "Spin–orbit coupling is left out, which can move the gradients at and beside Sb. In our tests it moved some heavy elements' by next to nothing, and Bi's in Bi₂Se₃ by over half.", "The remaining notes are on the crystal's structure and ground state.", "A crystal with this formula and space group has been made, but this one began from another, predicted structure, and needn't have the same arrangement of atoms.", "Without spin–orbit coupling, a narrow gap in r²SCAN+rVV10 of a compound of Sb, Te, Hg or Tl can be too wide as well as too narrow."], "caution": "The crystal's structure or ground state is in some doubt; see the notes after the results.", "values": {"sites": {"Sb1": {"isomer_shift_mm_per_s": -4.66, "quadrupole_coupling_mm_per_s": 8.34, "Vzz_1e21_V_per_m2": -19.0, "asymmetry": 0.02, "Vzz_axis": "at 50° to its shortest bond (to Se)"}, "Sb2": {"isomer_shift_mm_per_s": -4.59, "quadrupole_coupling_mm_per_s": 8.98, "Vzz_1e21_V_per_m2": -20.5, "asymmetry": 0.07, "Vzz_axis": "at 47° to its shortest bond (to Se)"}}, "mean_isomer_shift_mm_per_s": -4.63}, "structure": {"cell": {"a": 12.557, "b": 3.818, "c": 12.446}, "sites": [["Sb", "4c", 0.0339, 0.25, 0.2383], ["Sb", "4c", 0.2453, 0.25, 0.442], ["Se", "4c", 0.1109, 0.25, 0.961], ["Se", "4c", 0.2403, 0.25, 0.2336], ["Se", "4c", 0.485, 0.25, 0.8837]], "relaxed_in": "r²SCAN+rVV10", "starting_structure": "a calculated one from the Alexandria database"}, "ground_state": {"method": "r²SCAN+rVV10", "program": "dft", "energy_above_hull_meV_per_atom": 67, "magnetic_order": "none"}, "notes_on_the_results": {"notes": ["By Löwdin's projections, Sb1's valence shell holds 1.85 s and 2.57 p electrons, of which the p orbital along the axis of Vzz holds 1.00 electrons, and the two across it 0.79 each on average; Sb2's valence shell holds 1.85 s and 2.57 p electrons, of which the p orbital along the axis of Vzz holds 1.00 electrons, and the two across it 0.78 each on average. These counts move charge from anions to cations, so they compare only between sites with like neighbours, and to about 0.03 electron. In our tests such counts followed large changes of a gradient, but not always those of about 10%. In a few test crystals an s electron was worth about −19 mm/s of shift, and a p electron +1.", "The remaining notes are on the crystal's structure and ground state.", "The crystal lies 67 meV per atom above another structure of this formula, a measured one (COD 1537807) in space group Pnma too but with its atoms arranged differently."]}, "run_times": {"this_property": ["r²SCAN+rVV10 single point with electric field gradients (20 atoms, 90 k-points): 23 s on 16 vCPUs (AMD EPYC).", "r²SCAN+rVV10 single point (20 atoms, 90 k-points): 34 s on 16 vCPUs (AMD EPYC).", "Together these used 15 vCPU-minutes."]}}